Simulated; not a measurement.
{"formula": "CsEuBrCl2", "space_group": "P4/mbm", "property": "orbital make-up of the electronic states", "method": {"name": "r²SCAN+rVV10, with Löwdin's projections of the states", "program": "our DFT code", "known_error": "In our tests on 61 crystals, our DFT code and VASP agreed within 0.05 eV on a centre and 1 point on a share nine times in ten, but another choice of orbitals often changes a share by 10 to 60% of itself, and typically moves a centre by 0.1 eV, or by 0.3 for an early metal's d and 0.7 for a metal's p."}, "notes": ["Our DFT code projects the states on free atoms' orbitals, made orthogonal by Löwdin's method, and our own script averages over energy, so counts and shares are approximate.", "A shell's centre is the mean energy of the middle 80% of its filled states, over all its element's atoms, and its marks are the means around their 10% and 90% points. Its count includes its share of the bonds, so a formally empty shell has one too.", "Energies are from the valence-band top, and states are counted down to −12 eV, or −17 for Cs 5p, Eu 5d, Br 4p and Cl 3p. A shell may have gaps between its marks, so its centre is a mean and needn't be a level. Weight in a distant band can pull a mark far out, and the centre too.", "The shares of the highest filled and the lowest empty state are means over any states that are degenerate with them. Those within 0.3 eV can differ, since a flatter band nearby can outweigh that state.", "The rest of the states lies in shells that aren't named, such as most elements' outer s, or in no orbital, as between the atoms. Most metals' empty p shells aren't projected on, so their neighbours' counts and shares take in part of that weight.", "The empty d shell of Cs isn't projected on, so the other atoms' shares take in part of that weight.", "The d shell of Eu is wide enough to take in part of the neighbours' states, so its weight in the filled states can be too high.", "These states are calculated without spin–orbit coupling, which would split Br 4p, Cs 5p and Eu 4f.", "The remaining notes are on the crystal's structure and ground state.", "r²SCAN can make the volume of a compound of divalent Eu 5% too small.", "r²SCAN puts europium's filled 4f states too high, so the real gap may be much wider than r²SCAN's.", "r²SCAN+rVV10 can choose the wrong magnetic order, or give one to a crystal that really has none."], "structure": {"cell": {"a": 7.677, "c": 5.976}, "sites": [["Cs", "2c", 0, 0.5, 0.5], ["Eu", "2a", 0, 0, 0], ["Br", "2b", 0, 0, 0.5], ["Cl", "4g", 0.1799, 0.6799, 0]], "relaxed_in": "r²SCAN+rVV10", "starting_structure": "a calculated one, made by putting other elements into a structure from the Materials Project or the Crystallography Open Database and relaxing it with the learned potential PET-OMat"}, "values": {"filled_shells": {"Cs 5p": {"electrons_per_atom": 6.0, "centre_eV": -10.29, "lower_mark_eV": -10.4, "upper_mark_eV": -10.2}, "Eu 5d": {"electrons_per_atom": 1.0, "centre_eV": -5.49, "lower_mark_eV": null, "upper_mark_eV": -4.8}, "Eu 4f": {"electrons_per_atom": 7.0, "centre_eV": -0.14, "lower_mark_eV": -0.2, "upper_mark_eV": -0.1}, "Br 4p": {"electrons_per_atom": 5.5, "centre_eV": -4.95, "lower_mark_eV": -5.7, "upper_mark_eV": -4.5}, "Cl 3p": {"electrons_per_atom": 5.5, "centre_eV": -5.2, "lower_mark_eV": -5.9, "upper_mark_eV": -4.6}}, "shares_within_0.3_eV_of_the_valence_band_top_percent": {"Eu 4f": 99}, "shares_within_0.3_eV_of_the_conduction_band_bottom_percent": {"Eu 5d": 76, "Cl 3p": 1, "Br 4p": 1, "the rest": 22}, "shares_of_the_highest_filled_state_percent": {"Eu 4f": 97, "Cl 3p": 3}, "shares_of_the_lowest_empty_state_percent": {"Eu 5d": 89, "Cl 3p": 1, "the rest": 11}, "other_spins_edge_below_the_valence_band_top_eV": 4.36, "other_spins_edge_above_the_conduction_band_bottom_eV": 0.19, "top_and_bottom_have_opposite_spins": false}, "ground_state": {"method": "r²SCAN+rVV10", "program": "our DFT code", "energy_above_hull_meV_per_atom": 24, "magnetic_order": "ferromagnetic"}, "notes_on_the_results": {"notes": ["Part of Eu 5d lies far down, among the s bands, which pull its lower mark down to −7.7 eV, so that isn't given as a value.", "The highest energy at which Cs 5p holds most of the states is −10.19 eV, and the next band begins 3.65 eV above that."]}, "run_times": {"this_property": ["Our DFT code, r²SCAN+rVV10 single point with density of states (10 atoms, 80 k-points, 640-point k-mesh for the density of states, spin-polarised): 40 s on 16 vCPUs (AMD EPYC)."]}}